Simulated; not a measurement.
{"formula": "CsLuCoSe3", "space_group": "Cmcm", "property": "relaxed structure and formation energy", "method": {"name": "r²SCAN+rVV10", "program": "dft"}, "notes": ["A learned potential took the relaxation's first steps, and DFT finished it. No distortion of lower symmetry was looked for, except any that an order of spins or orbitals brings, so the crystal may be unstable against one.", "The hull is built from a list of measured and predicted phases of these elements, in the same method. Most of those were relaxed by a learned potential and then loosely by DFT, which in a few left the potential's cell as it was.", "In our tests the cohesive energies of 22 transition metals missed by 0.4 eV per atom on average, and a compound carries its elements' errors in proportion.", "A label such as Se1 counts that element's sites, in the structure's order.", "Our list of phases has no other structure of this formula, so none was compared.", "Its gap is called direct or indirect in the zone of the magnetic cell, which is twice as large as the crystal's primitive cell and folds its bands.", "r²SCAN's large moments can open a gap in a chalcogenide or pnictide of Fe, Co or Ni that is really a metal, as FeSe is, though a real gap may also be over twice as wide.", "r²SCAN+rVV10 can choose the wrong magnetic order, or give one to a crystal that really has none."], "values": {"formation_energy_eV_per_atom": -1.436, "energy_above_hull_meV_per_atom": 0, "cohesive_energy_eV_per_atom": 4.51, "band_gap_eV": 0.99, "gap_is_direct": true, "least_direct_gap_eV": 0.99, "density_g_per_cm3": 5.91, "volume_Å3_per_atom": 28.27, "magnetic_order": "antiferromagnetic", "kind_of_order_is_decided_in_this_method": true, "net_moment_μB_per_formula_unit": 0.0, "dimensions_of_bonding": 3, "is_polar": false, "nearest_neighbours_Å": {"Co–Se": 2.4, "Lu–Se": 2.79, "Cs–Se": 3.59}, "neighbours": {"Cs": "8 Se (2 at 3.59, 4 at 3.65 and 2 at 3.83 Å)", "Lu": "6 Se (2 at 2.79 and 4 at 2.80 Å) [LuSe₆ octahedron]", "Co": "4 Se (2 at 2.40 and 2 at 2.46 Å) [CoSe₄ tetrahedron, angles 108 to 116°]", "Se1": "2 Co at 2.46 Å (110° apart), 2 Lu at 2.79 Å and 2 Cs at 3.59 Å", "Se2": "1 Co at 2.40 Å, 2 Lu at 2.80 Å and 3 Cs (2 at 3.65 and 1 at 3.83 Å)"}, "shortest_distances_of_other_pairs_Å": {"Lu–Co": 3.38}, "lowest_mixture_of_other_formulas": [{"formula": "CsLuSe2", "space_group": "P6_3/mmc", "share_of_atoms": 0.667, "formation_energy_eV_per_atom": -1.973, "structure_is_by_analogy": true}, {"formula": "Co3Se4", "space_group": "Fd-3m", "share_of_atoms": 0.292, "formation_energy_eV_per_atom": -0.346, "structure_is_from": "the Materials Project"}, {"formula": "Co", "share_of_atoms": 0.042}], "energy_above_that_mixture_meV_per_atom": -20}, "structure": {"cell": {"a": 4.031, "b": 15.822, "c": 10.638}, "sites": [["Cs", "4c", 0, 0.2593, 0.25], ["Lu", "4a", 0, 0, 0], ["Co", "4c", 0, 0.5359, 0.25], ["Se", "4c", 0, 0.947, 0.25], ["Se", "8f", 0, 0.3835, 0.5588]], "relaxed_in": "r²SCAN+rVV10", "before_relaxation": {"source": "a calculated one from the Open Quantum Materials Database", "space_group": "Cmcm", "cell": {"a": 4.044, "b": 16.218, "c": 10.692}, "sites": [["Cs", "4c", 0, 0.2576, 0.25], ["Lu", "4a", 0, 0, 0], ["Co", "4c", 0, 0.5345, 0.25], ["Se", "4c", 0, 0.9476, 0.25], ["Se", "8f", 0, 0.3869, 0.5615]]}}, "notes_on_the_results": {"notes": ["Through its 6 Se, Lu shares edges with 2 Lu and 4 Co, and corners with 2 Lu (Lu–Se–Lu 145°). Through its 4 Se, Co shares edges with 4 Lu, and corners with 2 Co (Co–Se–Co 110°). That count leaves out Cs.", "The formation energy is relative to bcc Cs, hcp Lu (ferromagnetic in r²SCAN+rVV10, unlike the real metal; the moments lower that metal by about 25 meV per Lu atom), ferromagnetic fcc Co (lower in r²SCAN+rVV10 than its usual form) and trigonal Se."], "on_the_method": {"known_error": "On compounds with a large volume per atom in our tests, it missed measured formation enthalpies by 0.06 eV per atom and volumes by 1.7% on average. Its competing phases and elements may have used any of our builds. Put on one zero, their energies agreed within 0.13 meV per atom in nine of ten, but about one magnetic run in fifty ended in another state."}}, "run_times": {"relaxation_and_ground_state": ["The learned potential PET-OMat, first guess at the structure, which DFT may not use (12 atoms): 12 s on 4 vCPUs (AMD EPYC).", "r²SCAN+rVV10 single point, 5 runs (12 atoms, 48 k-points): from 18 s (light settings) to 42 s (spin-polarised) on 4 vCPUs (Intel Xeon), summing to 2.7 min.", "r²SCAN+rVV10 single point, 10 runs (spin-polarised): from 13 s (24 atoms, 24 k-points, light settings) to 55 s (24 atoms, 60 k-points) on 16 vCPUs (Intel Xeon), summing to 4.0 min.", "r²SCAN+rVV10 relaxation, 3 runs (spin-polarised): from 30 s (12 atoms, 81 k-points, 6 steps) to 56 s (24 atoms, 36 k-points, 2 steps) on 16 vCPUs (Intel Xeon), summing to 2.1 min.", "r²SCAN+rVV10 single point with band energies, 3 runs (24 atoms, 60 k-points, spin-polarised): from 1.7 min (bands at 57 k-points) to 3.4 min (bands at 77 k-points) on 16 vCPUs (Intel Xeon), summing to 8.1 min.", "Together these used 4.0 vCPU-hours."]}}